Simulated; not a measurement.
{"formula": "Cs2NaMnF6", "space_group": "C2/m", "property": "phonon spectrum", "method": {"name": "harmonic phonons by finite displacements in r²SCAN+U", "program": "The DFT code for the forces and phonopy 4.13 for the interpolation, with our own scripts for the force constants and sums", "known_error": "In our tests of r²SCAN on magnetic insulators, mostly with a U, the highest optical frequency at Γ, without any longitudinal shift, was typically 1% from the measured one and at worst 35% (17 crystals), and the entropy, which lacks the spins' part, up to 22% too low (4)."}, "notes": ["The force constants are from frozen waves at 6 distinct wavevectors, on a superlattice that is at least 12 Å across.", "The LO–TO splitting is from Born charges and ε∞ found by perturbation theory with PBEsol+U, on the crystal as relaxed in PBEsol+U, with a U of 3.9 eV on Mn, so the longitudinal modes and the highest frequency are less sure than the rest.", "The optical frequencies at Γ are without the shift of the longitudinal modes.", "The sums over the modes are given whether or not the crystal survives to each temperature, and leave out anharmonicity, thermal expansion and the spins' part.", "An instability between the calculated wavevectors could be missed, as could a weak one to a uniform strain.", "The Debye temperature is that of a Debye spectrum with the same mean frequency, and can lie far from the usual one, which rests on the sound waves.", "The dispersion's lines are in the reciprocal axes of the conventional cell, and run from Γ up to the wave that doubles the primitive cell. A point with * is interpolated, which is least sure for the lowest branches, and can make a real mode imaginary. At ζ = 0 the longitudinal modes have their shift for that direction.", "Wavevectors q are in the reciprocal axes of the conventional cell.", "The remaining notes are on the crystal's structure and ground state.", "In our tests on five chlorides and bromides, the gap in r²SCAN with a U was up to 1.5 eV too narrow. We have tested no fluoride, whose gap may be several eV too narrow.", "r²SCAN+U can choose the wrong magnetic order, or give one to a crystal that really has none.", "With a U, an order of the d orbitals can distort a crystal far more than it really does."], "caution": "Some of these results are doubtful; see the notes after them.", "values": {"has_imaginary_modes": false, "highest_frequency_cm-1": 591, "optical_frequencies_at_gamma_cm-1": [52, 54, 55, 55, 61, 64, 71, 75, 76, 81, 86, 92, 95, 96, 100, 104, 108, 110, 126, 129, 131, 161, 161, 165, 180, 184, 189, 202, 203, 209, 214, 215, 216, 221, 222, 236, 256, 265, 268, 269, 273, 280, 282, 286, 287, 301, 309, 310, 330, 338, 351, 515, 531, 535, 543, 544, 579], "highest_longitudinal_frequency_at_gamma_cm-1": 591, "frequencies_at_zone_boundary_cm-1": {"q = (0, 0, 1/2)": [30, 30, 32, 32, 54, 55, 60, 62, 64, 66, 73, 75, 85, 91, 92, 94, 103, 104, 105, 108, 109, 115, 130, 135, 160, 164, 164, 180, 184, 194, 194, 210, 211, 212, 217, 217, 219, 224, 258, 260, 264, 269, 271, 276, 280, 282, 286, 289, 302, 309, 316, 330, 353, 354, 515, 530, 539, 539, 580, 582], "q = (1, 0, 0)": [49, 51, 53, 55, 55, 59, 63, 63, 67, 70, 75, 83, 83, 84, 92, 96, 105, 105, 113, 115, 116, 129, 130, 134, 157, 159, 167, 182, 186, 188, 193, 205, 208, 212, 214, 214, 220, 224, 237, 261, 262, 269, 275, 277, 282, 285, 293, 299, 302, 308, 328, 346, 351, 372, 516, 531, 535, 543, 550, 571], "q = (1, 0, 1/2)": [49, 52, 54, 57, 57, 57, 58, 67, 69, 71, 76, 81, 83, 88, 89, 96, 104, 105, 114, 114, 116, 121, 128, 133, 160, 161, 166, 177, 188, 191, 194, 203, 210, 211, 212, 216, 223, 226, 242, 254, 261, 270, 276, 282, 283, 284, 289, 290, 306, 307, 328, 341, 357, 377, 516, 530, 539, 539, 560, 562], "q = (1/2, 1/2, 0)": [50, 50, 52, 56, 58, 59, 60, 66, 68, 68, 76, 84, 88, 88, 91, 95, 103, 106, 109, 116, 116, 120, 130, 134, 160, 170, 174, 180, 186, 188, 194, 206, 208, 215, 215, 218, 235, 236, 239, 256, 266, 273, 277, 283, 286, 288, 292, 296, 300, 317, 324, 336, 344, 359, 514, 530, 542, 548, 564, 567], "q = (1/2, 1/2, 1/2)": [50, 51, 51, 54, 57, 59, 63, 66, 66, 70, 74, 80, 85, 91, 92, 96, 97, 108, 112, 114, 117, 132, 132, 133, 157, 170, 172, 184, 186, 192, 196, 196, 208, 211, 215, 217, 230, 237, 240, 255, 271, 272, 275, 285, 287, 290, 294, 298, 307, 313, 322, 340, 346, 351, 514, 530, 537, 542, 563, 576]}, "dispersion_cm-1": {"(ζ, 0, 0)": {"ζ = 0": [0, 0, 0, 52, 54, 55, 55, 61, 64, 71, 75, 76, 82, 86, 92, 95, 100, 102, 104, 110, 126, 126, 129, 131, 161, 161, 165, 180, 184, 190, 202, 203, 209, 214, 216, 220, 221, 222, 239, 256, 265, 268, 269, 279, 280, 283, 286, 292, 301, 309, 311, 330, 338, 407, 515, 531, 535, 543, 547, 591], "ζ = 1/2*": [31, 31, 52, 55, 57, 58, 59, 61, 67, 71, 72, 73, 83, 84, 93, 98, 103, 104, 108, 113, 117, 122, 126, 137, 161, 162, 164, 182, 184, 185, 201, 207, 209, 213, 214, 214, 223, 224, 238, 257, 263, 269, 271, 278, 280, 287, 287, 294, 305, 310, 318, 334, 345, 394, 515, 531, 535, 543, 549, 581], "ζ = 1": [49, 51, 53, 55, 55, 59, 63, 63, 67, 70, 75, 83, 83, 84, 92, 96, 105, 105, 113, 115, 116, 129, 130, 134, 157, 159, 167, 182, 186, 188, 193, 205, 208, 212, 214, 214, 220, 224, 237, 261, 262, 269, 275, 277, 282, 285, 293, 299, 302, 308, 328, 346, 351, 372, 516, 531, 535, 543, 550, 571]}, "(0, ζ, 0)": {"ζ = 0": [0, 0, 0, 52, 54, 55, 55, 61, 64, 71, 75, 76, 81, 86, 92, 96, 99, 100, 108, 110, 120, 126, 129, 131, 161, 161, 174, 181, 184, 189, 203, 209, 214, 215, 216, 221, 222, 223, 236, 256, 265, 269, 273, 278, 282, 282, 286, 287, 301, 309, 310, 330, 338, 351, 515, 531, 543, 544, 579, 586], "ζ = 1/2*": [42, 50, 54, 55, 59, 61, 64, 64, 68, 70, 74, 82, 82, 93, 95, 97, 106, 108, 109, 112, 117, 119, 130, 133, 159, 171, 172, 183, 185, 188, 202, 208, 212, 213, 214, 217, 223, 238, 242, 254, 265, 272, 278, 284, 289, 289, 294, 296, 300, 315, 316, 335, 347, 361, 514, 530, 542, 550, 555, 575], "ζ = 1": [49, 51, 53, 55, 55, 59, 63, 63, 67, 70, 75, 83, 83, 84, 92, 96, 105, 105, 113, 115, 116, 129, 130, 134, 157, 159, 167, 182, 186, 188, 193, 205, 208, 212, 214, 214, 220, 224, 237, 261, 262, 269, 275, 277, 282, 285, 293, 299, 302, 308, 328, 346, 351, 372, 516, 531, 535, 543, 550, 571]}, "(0, 0, ζ)": {"ζ = 0": [0, 0, 0, 52, 54, 55, 55, 61, 65, 71, 75, 76, 86, 92, 95, 96, 100, 101, 104, 109, 110, 126, 130, 131, 161, 164, 165, 180, 184, 190, 202, 203, 209, 214, 216, 216, 221, 222, 256, 265, 265, 268, 269, 274, 280, 282, 286, 290, 301, 309, 316, 330, 351, 355, 515, 531, 535, 543, 579, 581], "ζ = 1/4*": [15, 17, 31, 43, 45, 58, 60, 62, 65, 69, 74, 75, 85, 91, 93, 95, 101, 102, 104, 109, 109, 123, 128, 133, 161, 164, 164, 180, 187, 188, 199, 206, 212, 213, 214, 216, 221, 223, 256, 263, 264, 268, 270, 275, 280, 282, 286, 290, 302, 309, 316, 330, 352, 355, 515, 531, 536, 542, 580, 581], "ζ = 1/2": [30, 30, 32, 32, 54, 55, 60, 62, 64, 66, 73, 75, 85, 91, 92, 94, 103, 104, 105, 108, 109, 115, 130, 135, 160, 164, 164, 180, 184, 194, 194, 210, 211, 212, 217, 217, 219, 224, 258, 260, 264, 269, 271, 276, 280, 282, 286, 289, 302, 309, 316, 330, 353, 354, 515, 530, 539, 539, 580, 582]}}, "density_of_states": {"bin_width_cm-1": 40, "percent_of_modes": [1, 18, 17, 5, 10, 13, 8, 12, 5, 1, 0, 0, 2, 6, 3]}, "mean_frequency_cm-1": 213, "mean_frequency_by_element_cm-1": {"Cs": 66, "Na": 209, "Mn": 302, "F": 247}, "debye_temperature_of_the_mean_frequency_K": 408, "widest_gap_cm-1": 102, "branch_groups": [{"branches": 24, "range_cm-1": [0, 140], "kinetic_energy_percent": {"Cs": 50, "F": 39}}, {"branches": 30, "range_cm-1": [157, 412], "kinetic_energy_percent": {"F": 75, "Na": 18}}, {"branches": 1, "range_cm-1": [514, 516], "kinetic_energy_percent": {"F": 100}}, {"branches": 5, "range_cm-1": [529, 591], "kinetic_energy_percent": {"F": 65, "Mn": 35}}], "zero_point_energy_meV_per_atom": 39.6, "vibrational_free_energy_meV_per_atom": {"50 K": 39, "100 K": 35, "200 K": 17, "298 K": -11, "600 K": -139, "1000 K": -366}, "vibrational_entropy_J_per_K_mol_atoms": {"50 K": 4.2, "100 K": 11.3, "200 K": 23.2, "298 K": 31.6, "600 K": 48.0, "1000 K": 60.5}, "isochoric_heat_capacity_J_per_K_mol_atoms": {"50 K": 7.1, "100 K": 13.7, "200 K": 20.0, "298 K": 22.3, "600 K": 24.2, "1000 K": 24.7}, "isochoric_specific_heat_at_298_K_J_per_g_K": 0.487, "mean_on_site_force_constant_N_per_m": {"Cs": 39, "Na": 64, "Mn": 406, "F": 88}, "rms_displacement_along_one_axis_at_298_K_Å": {"Cs": 0.128, "Na": 0.116, "Mn": 0.097, "F": 0.135}, "rms_displacement_along_one_axis_at_0_K_Å": {"Cs": 0.046, "Na": 0.063, "Mn": 0.043, "F": 0.07}, "rms_displacement_by_axis_at_298_K_Å": {"Cs": {"a": 0.124, "b": 0.123, "c": 0.134}, "Na": {"a": 0.117, "b": 0.121, "c": 0.112}, "Mn": {"a": 0.098, "b": 0.097, "c": 0.095}, "F": {"a": 0.133, "b": 0.135, "c": 0.136}}}, "structure": {"cell": {"a": 11.012, "b": 6.161, "c": 10.757, "beta": 109.4}, "sites": [["Cs", "4i", 0.1358, 0, 0.383], ["Cs", "4i", 0.2778, 0, 0.8484], ["Na", "4i", 0.4114, 0, 0.2107], ["Mn", "2a", 0, 0, 0], ["Mn", "2d", 0, 0.5, 0.5], ["F", "4i", 0.1986, 0, 0.112], ["F", "4i", 0.3894, 0, 0.6253], ["F", "8j", 0.032, 0.2166, 0.8921], ["F", "8j", 0.1021, 0.2878, 0.6116]], "relaxed_in": "r²SCAN+U (U = 1.7 eV on Mn)", "starting_structure": "a calculated one from the Materials Project"}, "ground_state": {"method": "r²SCAN+U", "program": "dft", "energy_above_hull_meV_per_atom": 0, "magnetic_order": "ferromagnetic", "kind_of_order_is_decided_in_this_method": false}, "notes_on_the_results": {"notes": ["The zone's boundary is listed only where a wave doubles the cell. The softest mode there has 66% of its kinetic energy on Cs and 23% on F, and moves the atoms mostly along b.", "The forces are those of its calculated ferromagnetic order at 0 K.", "Its d or f orbitals are ordered, and how its modes split depends on which of their states the search found.", "The remaining notes are on the crystal's structure and ground state.", "The crystal's relaxation began in space group R-3m with 20 atoms in the primitive cell, and didn't keep that symmetry.", "The magnetic order is undecided, since the lowest states are too close to rank with confidence."]}, "run_times": {"this_property": ["r²SCAN+U single point, 162 runs (spin-polarised): from 28 s (20 atoms, 120 k-points) to 2.9 min (40 atoms, 60 k-points) on 16 vCPUs, summing to 4.0 h.", "PBEsol+U single point, 4 runs (20 atoms, spin-polarised): from 10 s (18 k-points, light settings) to 18 s (30 k-points) on 4 vCPUs (AMD EPYC), summing to 54 s.", "PBEsol+U single point (20 atoms, 108 k-points, spin-polarised): 17 s on 16 vCPUs (AMD EPYC).", "PBEsol+U search for the lowest filling of the orbitals, 2 runs (20 atoms, 15 k-points, spin-polarised, light settings): 11 to 31 s each on 4 vCPUs (AMD EPYC).", "PBEsol+U relaxation (20 atoms, 30 k-points, spin-polarised, 6 steps): 13 s on 16 vCPUs (AMD EPYC).", "PBEsol+U single point with band energies, 2 runs (20 atoms, 108 k-points, spin-polarised): 23 s (bands at 78 k-points) and 25 s (bands at 44 k-points) on 16 vCPUs (AMD EPYC).", "PBEsol+U DFPT permittivity and Born charges with their ground state (20 atoms, 64 k-points, further k-points of its own for the field's response, spin-polarised): 55 s on 16 vCPUs (AMD EPYC).", "phonopy, phonon spectrum and thermal properties from given force constants (20 atoms): 21 s on 4 vCPUs (Intel Xeon).", "phonopy, phonon density of states from given force constants (20 atoms): 9 s on 4 vCPUs (Intel Xeon).", "phonopy, phonon dispersion from given force constants (20 atoms): 2 s on 4 vCPUs (Intel Xeon).", "Together these used 65 vCPU-hours."]}}